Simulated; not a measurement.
{"formula": "RhSnF6", "space_group": "P-1", "property": "Bader charges", "method": {"name": "r²SCAN, with Bader's analysis of the density", "program": "our DFT code", "known_error": "In our tests on over 100 crystals, our DFT code's and VASP's mean charges of an element differed by 0.01 e in the median, and by about 0.3 e at most, in perchlorates, where our DFT code's match a calculation with all the electrons."}, "notes": ["A Bader charge is not an oxidation state: in a salt it's usually smaller, and in an alloy it also counts how the atoms share the space.", "Our own script averages the atoms' charges, and gives any maximum of the density on a bond between two like atoms of a non-metal or metalloid to those atoms.", "The values leave out spin–orbit coupling.", "The remaining notes are on the crystal's structure and ground state.", "The magnetic orders were compared without spin–orbit coupling, which is strong on Rh, and can change which is lowest.", "r²SCAN can choose the wrong magnetic order, or give one to a crystal that really has none."], "caution": "The crystal's structure or ground state is in some doubt; see the notes after the results.", "structure": {"cell": {"a": 5.062, "b": 5.143, "c": 5.526, "alpha": 64.27, "beta": 89.51, "gamma": 61.48}, "sites": [["Rh", "1a", 0, 0, 0], ["Sn", "1f", 0.5, 0, 0.5], ["F", "2i", 0.1121, 0.143, 0.2566], ["F", "2i", 0.2493, 0.1573, 0.7436], ["F", "2i", 0.4301, 0.45, 0.2736]], "relaxed_in": "r²SCAN", "starting_structure": "a calculated one from the Alexandria database"}, "values": {"mean_charges_e": {"Rh": 1.37, "Sn": 2.84, "F": -0.7}, "mean_basin_volumes_Å3": {"Rh": 15.1, "Sn": 9.4, "F": 14.3}}, "ground_state": {"method": "r²SCAN", "program": "our DFT code", "energy_above_hull_meV_per_atom": 53, "magnetic_order": "ferromagnetic", "kind_of_order_is_decided_in_this_method": false}, "notes_on_the_results": {"notes": ["The remaining notes are on the crystal's structure and ground state.", "The magnetic order is undecided, since the lowest states are too close to rank with confidence.", "The gap depends on the order: in r²SCAN and on the same k-points, another state, with opposed spins and no net moment, has a gap that is 0.20 eV wider.", "Without a U, the gap in r²SCAN of a compound with moments on an open d shell can be several times too narrow."]}, "run_times": {"this_property": ["Our DFT code, r²SCAN single point with Bader charges (8 atoms, 392 k-points, spin-polarised): 24 s on 16 vCPUs (AMD EPYC)."]}}